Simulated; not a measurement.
{"formula": "MgPd6In8", "space_group": "R-3", "property": "electric field gradients and quadrupole couplings", "method": {"name": "r²SCAN", "program": "our DFT code", "known_error": "In our tests on 74 crystals, 83 quadrupole couplings of various elements lay typically 10% from the measured ones, and within 25% four times in five, though small ones can be far off."}, "notes": ["The gradients are for atoms at rest. Vzz is the tensor's principal value of largest size. A coupling is the size of eQVzz/h, for the isotope's tabulated quadrupole moment Q (Stone, IAEA, INDC(NDS)-0833, 2021). A site's number counts its element's sites in the structure's order.", "Spin–orbit coupling is left out, which can move the gradients at and beside In. In our tests it moved some heavy elements' by next to nothing, and Bi's in Bi₂Se₃ by over half.", "The gradient at Pd is what is left of large parts that cancel. In our repeats of gradients over 0.3 × 10²¹ V/m² that passed our other checks, our DFT code's and VASP's sizes differed by over a quarter at 3 of 36 sites of Pd and 12 of 55 of Pt."], "caution": "Some of these results are doubtful; see the notes after them.", "structure": {"cell": {"a": 7.866, "c": 16.595}, "sites": [["Mg", "3a", 0, 0, 0], ["Pd", "18f", 0.0001, 0.3337, 0.6172], ["In", "6c", 0, 0, 0.3324], ["In", "18f", 0.0035, 0.3258, 0.118]], "relaxed_in": "r²SCAN", "starting_structure": "a calculated one from the Alexandria database"}, "values": {"sites": {"Mg": {"Vzz_1e21_V_per_m2": 2.46, "asymmetry": 0.0, "isotope": "25Mg", "quadrupole_coupling_size_MHz": 11.9, "highest_NQR_line_MHz": 3.56}, "Pd": {"Vzz_1e21_V_per_m2": -1.98, "asymmetry": 0.53, "isotope": "105Pd", "quadrupole_coupling_size_MHz": 31.7, "highest_NQR_line_MHz": 9.05}, "In1": {"Vzz_1e21_V_per_m2": 21.5, "asymmetry": 0.0, "Vzz_axis": "along c", "isotope": "115In", "quadrupole_coupling_size_MHz": 401, "highest_NQR_line_MHz": 66.8}, "In2": {"Vzz_1e21_V_per_m2": -13.2, "asymmetry": 0.3, "Vzz_axis": "towards a neighbouring Pd", "isotope": "115In", "quadrupole_coupling_size_MHz": 245, "highest_NQR_line_MHz": 40.6}}}, "ground_state": {"method": "r²SCAN", "program": "our DFT code", "energy_above_hull_meV_per_atom": 0, "magnetic_order": "none"}, "notes_on_the_results": {"notes": ["By Löwdin's projections, In1's p orbital along the axis of Vzz holds 0.49 electrons, and the two across it 0.77 each on average; In2's p orbital along the axis of Vzz holds 0.85 electrons, and the two across it 0.65 each on average. These counts move charge from anions to cations, so they compare only between sites with like neighbours, and to about 0.03 electron. In our tests such counts followed large changes of a gradient, but not always those of about 10%.", "At Mg and Pd, a coarser mesh of k-points may change the gradient by up to a quarter, or by 0.04 × 10²¹ V/m² where it is small."]}, "run_times": {"this_property": ["Our DFT code, r²SCAN single point with electric field gradients, 2 runs (15 atoms): 11 s (324 k-points) and 19 s (640 k-points) on 16 vCPUs (AMD EPYC).", "Our DFT code, r²SCAN single point (15 atoms, 324 k-points): 22 s on 16 vCPUs (AMD EPYC).", "Together these used 14 vCPU-minutes."]}}